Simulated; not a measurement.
{"formula": "Li6O(PO4)Cl", "space_group": "F-43m", "property": "orbital make-up of the electronic states", "method": {"name": "r²SCAN, with Löwdin's projections of the states", "program": "our DFT code", "known_error": "In our tests on 61 crystals, our DFT code and VASP agreed within 0.05 eV on a centre and 1 point on a share nine times in ten, but another choice of orbitals often changes a share by 10 to 60% of itself, and typically moves a centre by 0.1 eV, or by 0.3 for an early metal's d and 0.7 for a metal's p."}, "notes": ["Our DFT code projects the states on free atoms' orbitals, made orthogonal by Löwdin's method, and our own script averages over energy, so counts and shares are approximate.", "A shell's centre is the mean energy of the middle 80% of its filled states, over all its element's atoms, and its marks are the means around their 10% and 90% points. Its count includes its share of the bonds, so a formally empty shell has one too.", "What a shell has below the lowest energy that is counted, as in the 2s bands of N, O and F, is left out, so its count can be short.", "Energies are from the valence-band top, and states are counted down to −12 eV. A shell may have gaps between its marks, so its centre is a mean and needn't be a level. Weight in a distant band can pull a mark far out, and the centre too.", "The shares of the highest filled and the lowest empty state are means over any states that are degenerate with them. Those within 0.3 eV can differ, since a flatter band nearby can outweigh that state.", "The remaining notes are on the crystal's structure and ground state.", "The gap in r²SCAN is typically 20 to 30% too narrow, by our tests."], "caution": "Some of these results are doubtful; see the notes after them.", "structure": {"cell": {"a": 8.207}, "sites": [["Li", "24f", 0.2334, 0, 0], ["P", "4c", 0.25, 0.25, 0.25], ["O", "4a", 0, 0, 0], ["O", "16e", 0.3586, 0.3586, 0.3586], ["Cl", "4d", 0.75, 0.75, 0.75]], "relaxed_in": "r²SCAN", "starting_structure": "a calculated one from the Materials Project"}, "values": {"filled_shells": {"P 3p": {"electrons_per_atom": 1.1, "centre_eV": -5.28, "lower_mark_eV": -5.6, "upper_mark_eV": -4.5}, "O 2p": {"electrons_per_atom": 5.2, "centre_eV": -2.36, "lower_mark_eV": -5.6, "upper_mark_eV": -0.1}, "Cl 3p": {"electrons_per_atom": 5.7, "centre_eV": -1.39, "lower_mark_eV": -2.6, "upper_mark_eV": -0.5}}, "shares_within_0.3_eV_of_the_valence_band_top_percent": {"O 2p": 85, "Cl 3p": 10, "the rest": 5}, "shares_within_0.3_eV_of_the_conduction_band_bottom_percent": {"O 2p": 3, "Cl 3p": 1, "the rest": 96}, "shares_of_the_highest_filled_state_percent": {"O 2p": 82, "Cl 3p": 13, "the rest": 4}, "shares_of_the_lowest_empty_state_percent": {"O 2p": 1, "the rest": 99}}, "ground_state": {"method": "r²SCAN", "program": "our DFT code", "energy_above_hull_meV_per_atom": 5, "magnetic_order": "none"}, "notes_on_the_results": {"notes": ["The rest of the states lies in shells that aren't named, such as most elements' outer s, or in no orbital, as between the atoms. At the conduction-band bottom it is so large that the named shells are a poor description. Most metals' empty p shells aren't projected on, so their neighbours' counts and shares take in part of that weight."]}, "run_times": {"this_property": ["Our DFT code, r²SCAN single point with density of states (13 atoms, 6×6×6 k-mesh, 12×12×12 k-mesh for the density of states): 7 s on 16 vCPUs (AMD EPYC)."]}}